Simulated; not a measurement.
{"formula": "Co4Zn", "space_group": "I4/m", "property": "relaxed structure and formation energy", "method": {"name": "r²SCAN", "program": "dft", "known_error": "On magnetic metals in our tests, it missed measured formation enthalpies by 0.08 eV per atom and volumes by 2% on average. Its competing phases and elements may have used any of our builds. Put on one zero, their energies agreed within 0.13 meV per atom in nine of ten, but about one magnetic run in fifty ended in another state."}, "notes": ["A learned potential took the relaxation's first steps, and DFT finished it. No distortion of lower symmetry was looked for, except any that an order of spins or orbitals brings, so the crystal may be unstable against one.", "The hull is built from a list of measured and predicted phases of these elements, in the same method. Most of those were relaxed by a learned potential and then loosely by DFT, which in a few left the potential's cell as it was.", "In our tests the cohesive energies of 22 transition metals missed by 0.4 eV per atom on average, and a compound carries its elements' errors in proportion.", "The states at the Fermi level are averaged over about 0.1 eV.", "The formation energy is relative to ferromagnetic fcc Co (lower in r²SCAN than its usual form) and hcp Zn.", "Our list of phases has no other structure of this formula, so none was compared.", "r²SCAN puts the magnetic metals Cr, Fe and Co too low in energy beside many of their compounds, so one that has been made can seem unstable, most of all where that element is among its competing phases. In our tests, the formation energies of CoSb, Co₂P, Zr₂Co, HfCo₂, FeGe, FeSi and Cr₃Si lay about 0.1 to 0.2 eV per atom above measured ones, but those of Pt's alloys with Cr or Fe (CrPt₃, FePt, FePt₃ and Fe₃Pt) lay about as far below.", "r²SCAN can give a metal moments that are too large, or that the real one lacks, and can choose the wrong order."], "structure": {"cell": {"a": 5.626, "c": 3.556}, "sites": [["Co", "8h", 0.1973, 0.4052, 0], ["Zn", "2a", 0, 0, 0]], "relaxed_in": "r²SCAN", "before_relaxation": {"source": "a calculated one from the Alexandria database", "space_group": "I4/m", "cell": {"a": 5.652, "c": 3.563}, "sites": [["Co", "8h", 0.1974, 0.408, 0], ["Zn", "2a", 0, 0, 0]]}}, "values": {"formation_energy_eV_per_atom": 0.04, "energy_above_hull_meV_per_atom": 63, "cohesive_energy_eV_per_atom": 4.04, "band_gap_eV": 0.0, "states_at_fermi_level_per_eV_per_atom": 0.62, "unenhanced_sommerfeld_coefficient_mJ_per_K2_per_mol_of_atoms": 1.45, "density_g_per_cm3": 8.89, "volume_Å3_per_atom": 11.25, "magnetic_order": "ferromagnetic", "kind_of_order_is_decided_in_this_method": true, "net_moment_μB_per_formula_unit": 6.95, "dimensions_of_bonding": 3, "is_polar": false, "nearest_neighbours_Å": {"Co–Co": 2.46, "Co–Zn": 2.52}, "neighbours": {"Co": "9 Co at 2.46 to 2.56 Å and 3 Zn (2 at 2.52 and 1 at 2.54 Å) [cuboctahedron]", "Zn": "12 Co (8 at 2.52 and 4 at 2.54 Å) [cuboctahedron]"}, "shortest_distances_of_other_pairs_Å": {"Zn–Zn": 3.56}, "lowest_mixture_of_other_formulas": [{"formula": "Co", "share_of_atoms": 0.667}, {"formula": "Co2Zn3", "space_group": "P4_132", "share_of_atoms": 0.333, "formation_energy_eV_per_atom": -0.069, "structure_is_from": "our own calculations"}], "energy_above_that_mixture_meV_per_atom": 63}, "notes_on_the_results": {"notes": ["The relaxed crystal is itself among the listed phases, one from Alexandria."]}, "run_times": {"relaxation_and_ground_state": ["The learned potential PET-OMat, first guess at the structure, which DFT may not use (5 atoms): 7 s on 4 vCPUs (AMD EPYC).", "r²SCAN single point, 14 runs: from 5 s (5 atoms, 160 k-points, spin-polarised) to 29 s (10 atoms, 320 k-points, spin-polarised, light settings) on 4 vCPUs, summing to 3.6 min.", "r²SCAN single point, 2 runs (spin-polarised): 24 s (20 atoms, 392 k-points) and 33 s (10 atoms, 810 k-points) on 16 vCPUs.", "r²SCAN relaxation, 3 runs (spin-polarised): from 19 s (5 atoms, 768 k-points, 6 steps) to 78 s (10 atoms, 384 k-points, 8 steps) on 4 vCPUs (Intel Xeon), summing to 2.5 min.", "r²SCAN relaxation (10 atoms, 400 k-points, spin-polarised, 6 steps): 31 s on 16 vCPUs (AMD EPYC).", "r²SCAN single point with band energies (5 atoms, 2,048 k-points, bands at 537 k-points, spin-polarised): 48 s on 4 vCPUs (Intel Xeon 6975P-C).", "Together these used 52 vCPU-minutes."]}}